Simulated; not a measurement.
{"formula": "Co2NiCu", "space_group": "P4mm", "property": "optical response and colour of a metal", "method": {"name": "r²SCAN", "program": "dft", "known_error": "In our tests on 21 metals, its reflectance near 633 nm missed the measured one by 4 percentage points in the median, but by 19 to 28 in copper, TiN and AuAl₂, and in an earlier test by 38 in VN."}, "notes": ["The spectrum is that of independent particles, without local fields or spin–orbit coupling. The free electrons' damping isn't calculated, but taken as 0.1 eV. The transitions between bands are smeared by 0.1 eV, and their lifetimes, which would smooth peaks and dips, are left out.", "A reflectance is a flat surface's at normal incidence, and the colour is that of its mirror reflection in daylight. They and ε are means over polarisations. The film is free-standing and has that mean ε, and the sunlight is AM1.5G. The sphere is far smaller than the wavelength, and a value for a range is a mean over photon energy.", "r²SCAN puts the filled d bands of Cu too high, so any transitions from them begin too low, in a true metal by some tenths of an eV. These are the figures of the magnetic order that is given, and can change much with that order. The plasma energy and colour can be far off if the moments are false.", "The lowest plasmon is taken as the first energy at which ε₁ rises through zero with an ε₂ under 2, or under 5 if that zero is sharp. The strongest peak of energy loss can lie far higher. Over 8 eV ε₁ often grazes zero, so the plasmon can be many eV wide, and another zero could have counted. Its energy hasn't been tested against measurement.", "The remaining notes are on the crystal's structure and ground state.", "r²SCAN puts the magnetic metals Cr, Fe and Co too low in energy beside many of their compounds, so one that has been made can seem unstable, most of all where that element is among its competing phases.", "r²SCAN can give a metal moments that are too large, or that the real one lacks, and can choose the wrong order."], "structure": {"cell": {"a": 2.493, "c": 7.023}, "sites": [["Co", "1a", 0, 0, 0], ["Co", "1b", 0.5, 0.5, 0.2439], ["Ni", "1a", 0, 0, 0.4852], ["Cu", "1b", 0.5, 0.5, 0.7391]], "relaxed_in": "r²SCAN", "starting_structure": "a calculated one from the Alexandria database"}, "values": {"unscreened_plasma_energy_of_free_electrons_eV": 6.71, "least_unscreened_plasma_energy_over_polarisations_eV": 6.56, "polarisation_of_plasmon_and_onset": "none, as they are those of the mean ε", "lowest_plasmon_eV": 11.48, "interband_onset_eV": null, "reflectance_percent": {"450 nm": 60, "550 nm": 62, "633 nm": 69, "650 nm": 71}, "permittivity_at_633_nm": {"ε1": -13, "ε2": 16}, "interband_ε2": {"0.5 eV": 53, "0.75 eV": 64, "1 eV": 48, "1.25 eV": 32, "1.5 eV": 26, "2 eV": 16, "3 eV": 13, "5 eV": 4.6}, "plasmonic_quality_−ε1/ε2_at_633_nm": 0.77, "colour_CIELAB": {"L*": 84, "a*": 3, "b*": 3, "C*": 4}, "sunlight_absorbed_by_an_opaque_piece_percent": 28, "daylight_through_a_10_nm_film_percent": 25, "width_of_hyperbolic_range_eV": 0.0, "absorption_of_a_small_sphere_in_water_um2_per_um3": {"400 to 700 nm": 16, "700 to 1350 nm": 3.2}, "mean_interband_ε2_from_800_to_2500_nm": 45}, "ground_state": {"method": "r²SCAN", "program": "dft", "energy_above_hull_meV_per_atom": 69, "magnetic_order": "ferromagnetic"}, "notes_on_the_results": {"notes": ["The free electrons' plasma energy is 6.71 eV (6.8 across c and 6.6 along c). With the transitions between bands, the lowest plasmon lies at 11.48 eV, where the mean ε₁ rises through zero and ε₂, with the free electrons' part, is 1.8.", "Up to 8 eV, the mean ε₂ of the transitions between bands has a local peak of 6.0 at 6.8 eV. It is already over 1 at 0.3 eV, the lowest energy that is looked at, so no onset is given. A clear window, in which it stays under 1 just above the plasmon, is looked for only where the plasmon lies under 5 eV.", "The absorption of a small sphere of it in water has no strong, clear peak between 0.5 and 5 eV, but rises to 104 μm² per μm³ by 5 eV. The sphere's plasmon needs ε₁ near −3.5 and a small ε₂."]}, "run_times": {"this_property": ["r²SCAN single point with independent-particle optics (4 atoms, 4,704 k-points, 1,176-point k-mesh for the optics, 71 bands, k·p interpolation between the k-points, spin-polarised): 3.4 min on 4 vCPUs (Intel Xeon)."]}}